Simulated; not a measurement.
{"formula": "Y4MnOSe6", "space_group": "P6_3mc", "property": "dielectric response", "method": {"name": "r²SCAN finite displacements for the vibrations and the Born charges, by forces and Berry phases, and PBEsol+U (U = 3.9 eV on Mn) perturbation theory for the electronic permittivity, at 0 K, in its magnetic order and averaged over that order's domains", "program": "dft", "known_error": "In our tests on magnetic insulators, nearly all with a U, PBEsol's electronic permittivity on its own structures was typically 17% above the measured one (17 crystals, whose mean errors ran from 5 to 40%), and in CrN, where it stood in as it does here, both permittivities were about 35% above those of one measured film."}, "notes": ["The indices and the reflectance, at normal incidence, hold well below the gap and above the vibrations, and the polarisability is by Clausius and Mossotti's relation. A single permittivity is a mean over directions, and the single index and the reflectance follow from the mean electronic permittivity. The principal indices are listed lowest first, and the birefringence is their spread.", "Tensors have x along a and y in the plane of a and b, and a Born tensor is that of the atom at its site's listed position, with a row for each direction of the field. An element's sites are numbered in the structure's order.", "The listed frequencies are harmonic, at Γ and transverse, with each degenerate set given once. Stability away from Γ wasn't calculated.", "The static permittivity is for a cell that keeps its shape, so it leaves out any part from a piezoelectric strain.", "The remaining notes are on the crystal's structure and ground state.", "r²SCAN can choose the wrong magnetic order, or give one to a crystal that really has none."], "caution": "Some of these results are doubtful; see the notes after them.", "structure": {"cell": {"a": 9.405, "c": 6.833}, "sites": [["Y", "2b", "1/3", "2/3", 0], ["Y", "6c", 0.2026, 0.7974, 0.4498], ["Mn", "2a", 0, 0, 0.2888], ["O", "2b", "1/3", "2/3", 0.3309], ["Se", "6c", 0.1291, 0.8709, 0.0579], ["Se", "6c", 0.4664, 0.5336, 0.7351]], "relaxed_in": "r²SCAN", "starting_structure": "a guess, made by putting other elements into another crystal's structure, and relaxing or resizing it with learned potentials"}, "values": {"static_permittivity": 24.0, "electronic_permittivity": 9.14, "ionic_permittivity": 14.9, "refractive_index": 3.02, "principal_refractive_indices": [3.01, 3.01, 3.049], "birefringence": 0.038, "reflectance_below_the_gap": 0.253, "electronic_polarisability_Å3_per_formula_unit": 45.7, "static_permittivity_tensor": [[25.3, 0, 0], [0, 25.3, 0], [0, 0, 21.6]], "electronic_permittivity_tensor": [[9.06, 0, 0], [0, 9.06, 0], [0, 0, 9.29]], "born_charges_e": [{"site": "Y1", "mean": 4.4, "tensor": [[4.38, 0, 0], [0, 4.38, 0], [0, 0, 4.43]]}, {"site": "Y2", "mean": 4.06, "tensor": [[4.13, -0.1, 0.38], [-0.1, 4.01, -0.22], [0.16, -0.09, 4.04]]}, {"site": "Mn", "mean": 2.51, "tensor": [[2.2, 0, 0], [0, 2.2, 0], [0, 0, 3.11]]}, {"site": "O", "mean": -3.42, "tensor": [[-3.41, 0, 0], [0, -3.41, 0], [0, 0, -3.44]]}, {"site": "Se1", "mean": -2.57, "tensor": [[-2.69, 0.25, -0.36], [0.25, -2.4, 0.21], [-0.07, 0.04, -2.6]]}, {"site": "Se2", "mean": -2.65, "tensor": [[-2.58, 0, -0.11], [0, -2.58, 0.06], [-0.21, 0.12, -2.81]]}], "infrared_active_frequencies_cm-1": [63, 92, 96, 103, 135, 140, 141, 146, 150, 150, 154, 158, 175, 186, 190, 199, 235, 391, 398], "permittivity_that_each_adds": [2.81, 0.03, 0.0, 0.04, 2.4, 0.16, 0.17, 3.01, 0.87, 3.32, 0.09, 0.8, 0.09, 0.0, 0.02, 0.05, 0.03, 0.65, 0.35], "other_optical_frequencies_cm-1": [22, 68, 75, 82, 84, 88, 97, 105, 110, 120, 122, 130, 143, 148, 159, 163, 166, 173, 174, 177, 180, 188, 194, 198, 249, 396, 397], "highest_polar_longitudinal_frequency_cm-1": 424}, "ground_state": {"method": "r²SCAN", "program": "dft", "energy_above_hull_meV_per_atom": 62, "magnetic_order": "antiferromagnetic"}, "notes_on_the_results": {"notes": ["Perturbation theory here doesn't take r²SCAN with spin, so the electronic permittivity is PBEsol+U's, on the same structure. HSE06 gave no electronic permittivity. One of its runs stopped before its end. So PBEsol stood in for HSE06, with a U of 3.9 eV on Mn. In our tests PBEsol+U's value was 8 to 34% above HSE06's in seven magnets, and 81% in one with a narrow gap, so it doesn't compare well with another crystal's in HSE06.", "Of the 14.9 that the ions add to the mean permittivity, 3.32 comes from the vibration at 150 cm⁻¹ (kinetic energy 48% Se, 30% Y and 21% Mn), 3.01 from that at 146 cm⁻¹ (47% Y, 39% Se and 13% Mn) and 2.81 from that at 63 cm⁻¹ (57% Y and 42% Se). The polar vibrations' mean frequency, weighted by what each adds and taken over inverse squares, is 109 cm⁻¹.", "The lowest optical vibration's kinetic energy is 64% Y and 36% Se, and the highest one's 96% O.", "For comparison, the crystal was relaxed again and calculated wholly in PBEsol, with a U of 3.9 eV on Mn. Its volume there is 3.3% smaller. Its gap on the k-mesh is then 1.95 eV. That gives a mean electronic permittivity of 9.38 and a static one of 22.8, with the lowest vibration at 28 cm⁻¹. That relaxation, and any run in PBEsol with phonons or Berry phases, count in this record's times, but not in its values.", "The remaining notes are on the crystal's structure and ground state.", "Without a U, the gap in r²SCAN of a compound with moments on an open d shell can be several times too narrow."]}, "run_times": {"this_property": ["r²SCAN finite-difference Γ-point phonons with their ground state (48 atoms, 18 k-points, spin-polarised): 44 min on 16 vCPUs (Intel Xeon).", "r²SCAN single point with Berry-phase polarisation, 43 runs (48 atoms, 30 k-points, spin-polarised): 59 s to 5.6 min each on 16 vCPUs, summing to 1.9 h.", "HSE06 single point (48 atoms, 6 k-points, spin-polarised): 1.9 min on 16 vCPUs (AMD EPYC).", "HSE06 DFPT permittivity and Born charges with their ground state, unfinished (48 atoms, 6 k-points, spin-polarised): 10 h on 32 vCPUs (Intel Xeon).", "PBEsol+U single point, 3 runs (48 atoms, spin-polarised): from 19 s (12 k-points) to 39 s (40 k-points) on 16 vCPUs (AMD EPYC), summing to 90 s.", "PBEsol+U single point with band energies, 6 runs (48 atoms, 40 k-points, spin-polarised): from 76 s (bands at 27 k-points) to 3.3 min (bands at 33 k-points) on 16 vCPUs (AMD EPYC), summing to 13 min.", "PBEsol+U DFPT permittivity and Born charges with their ground state (48 atoms, 18 k-points, further k-points of its own for the field's response, spin-polarised): 2.1 min on 16 vCPUs (AMD EPYC).", "PBEsol+U relaxation (48 atoms, 12 k-points, spin-polarised, 6 steps): 34 s on 16 vCPUs (AMD EPYC).", "PBEsol+U DFPT Γ-point phonons, permittivity and Born charges with their ground state (48 atoms, 16 k-points, further k-points of its own for the field's response, spin-polarised): 13 min on 16 vCPUs (AMD EPYC).", "Together these used 371 vCPU-hours."]}}